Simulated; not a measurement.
{"series": "Core levels of the products of the adsorption of HfCl4 on Si(100)", "what_changes": "how the surface is ended", "about": "These values are gathered from the members' own records, and the series may have further members that aren't given here. A pair of members is compared in the methods that have both. The methods disagree on it if two put it in opposite orders, each by more than any stated margin, and it's otherwise too close to tell if one is within that margin. Signs are counted likewise. A percentage is null where the mean size is within the margin. Agreement between methods doesn't show that they're right.", "quantities": [{"quantity": "Hf 4f7/2 binding energy from the clean face's vacuum level, in eV", "methods_and_checks": ["Plane-wave PAW DFT in VASP 6.6.1, as the difference of total energies with and without a core hole, corrected on a surface for the hole's periodic images. Each functional takes the same structure, which r²SCAN+rVV10 in our DFT code relaxed, mostly from a learned potential's proposal. Each element's binding energies are tied to one measured line, so the functionals' agreement on their size shows little, and it's their changes between members that test them. The runs have a frozen core, and on our test molecules r²SCAN's 2p shifts of Al, Si, P and S were on average 6 to 7% larger than all-electron PySCF's, by up to 0.6 eV, and some metals' were off by as large a share or more. A small shift whose initial- and final-state parts nearly cancel can be off by a larger one. A member with unlike atoms of an element gives the sort that its note names. Unless the quantity names an element, that atom can be of another element from one member to the next, as the one that binds comes first. Outside metals each face has its own zero, its vacuum level, so a change of binding energy between faces includes that of their potentials, and spectra wouldn't show it as it stands. Members can differ in their site and coverage, and their own records have the known errors."], "members": [{"member": "bare Si(100), with buckled dimers (p(2×2))", "note": "4f7/2 of Hf in Cl2Hf, bonded to 2 Cl, and to 3 Si of the surface; its own record has a doubt; its sort is unchecked against measurements. Its energy was slow to settle, probably as electrons drifted into a level that the hole pulls down, so every functional's value may include some or all of that transfer.", "r²SCAN": 21.02, "HSE06": 20.99, "PBEsol": 20.71}, {"member": "Si(100)-(2×1), with one F on each dimer atom", "note": "4f7/2 of Hf in Cl3Hf, bonded to 3 Cl, and to 3 F of the surface; its sort is unchecked against measurements", "r²SCAN": 23.41, "HSE06": 23.45, "PBEsol": 22.97}], "agreement": {"margin": 0.1, "all methods": {"on_each_member's_sign": {"agree": 2, "disagree": 0}, "on_each_pair's_order": {"agree": 1, "disagree": 0}}, "HSE06 against r²SCAN": {"on_each_member's_sign": {"agree": 2, "disagree": 0}, "on_each_pair's_order": {"agree": 1, "disagree": 0}, "mean_difference": 0.005, "mean_absolute_difference_as_percent_of_the_mean_size": 0.2, "mean_absolute_difference_in_changes_between_members_as_percent_of_their_mean_size": 2.9}, "PBEsol against r²SCAN": {"on_each_member's_sign": {"agree": 2, "disagree": 0}, "on_each_pair's_order": {"agree": 1, "disagree": 0}, "mean_difference": -0.375, "mean_absolute_difference_as_percent_of_the_mean_size": 1.7, "mean_absolute_difference_in_changes_between_members_as_percent_of_their_mean_size": 5.4}}}, {"quantity": "shift from free HfCl4's Hf bonded to 4 Cl, in eV", "methods_and_checks": ["Plane-wave PAW DFT in VASP 6.6.1, as the difference of total energies with and without a core hole, corrected on a surface for the hole's periodic images. Each functional takes the same structure, which r²SCAN+rVV10 in our DFT code relaxed, mostly from a learned potential's proposal. Each element's binding energies are tied to one measured line, so the functionals' agreement on their size shows little, and it's their changes between members that test them. The runs have a frozen core, and on our test molecules r²SCAN's 2p shifts of Al, Si, P and S were on average 6 to 7% larger than all-electron PySCF's, by up to 0.6 eV, and some metals' were off by as large a share or more. A small shift whose initial- and final-state parts nearly cancel can be off by a larger one. A member with unlike atoms of an element gives the sort that its note names. Unless the quantity names an element, that atom can be of another element from one member to the next, as the one that binds comes first. Outside metals each face has its own zero, its vacuum level, so a change of binding energy between faces includes that of their potentials, and spectra wouldn't show it as it stands. Members can differ in their site and coverage, and their own records have the known errors."], "members": [{"member": "bare Si(100), with buckled dimers (p(2×2))", "note": "4f7/2 of Hf in Cl2Hf, bonded to 2 Cl, and to 3 Si of the surface; counted from free HfCl4's Hf bonded to 4 Cl; its own record has a doubt; its sort is unchecked against measurements. Its energy was slow to settle, probably as electrons drifted into a level that the hole pulls down, so every functional's value may include some or all of that transfer.", "r²SCAN": -3.25, "HSE06": -3.28, "PBEsol": -3.18}, {"member": "Si(100)-(2×1), with one F on each dimer atom", "note": "4f7/2 of Hf in Cl3Hf, bonded to 3 Cl, and to 3 F of the surface; counted from free HfCl4's Hf bonded to 4 Cl; its sort is unchecked against measurements", "r²SCAN": -0.86, "HSE06": -0.82, "PBEsol": -0.91}], "agreement": {"margin": 0.1, "all methods": {"on_each_member's_sign": {"agree": 2, "disagree": 0}, "on_each_pair's_order": {"agree": 1, "disagree": 0}}, "HSE06 against r²SCAN": {"on_each_member's_sign": {"agree": 2, "disagree": 0}, "on_each_pair's_order": {"agree": 1, "disagree": 0}, "mean_difference": 0.005, "mean_absolute_difference_as_percent_of_the_mean_size": 1.7, "mean_absolute_difference_in_changes_between_members_as_percent_of_their_mean_size": 2.9}, "PBEsol against r²SCAN": {"on_each_member's_sign": {"agree": 2, "disagree": 0}, "on_each_pair's_order": {"agree": 1, "disagree": 0}, "mean_difference": 0.01, "mean_absolute_difference_as_percent_of_the_mean_size": 2.9, "mean_absolute_difference_in_changes_between_members_as_percent_of_their_mean_size": 5.0}}}, {"quantity": "Cl 2p3/2 binding energy from the clean face's vacuum level, in eV", "methods_and_checks": ["Plane-wave PAW DFT in VASP 6.6.1, as the difference of total energies with and without a core hole, corrected on a surface for the hole's periodic images. Each functional takes the same structure, which r²SCAN+rVV10 in our DFT code relaxed, mostly from a learned potential's proposal. Each element's binding energies are tied to one measured line, so the functionals' agreement on their size shows little, and it's their changes between members that test them. The runs have a frozen core, and on our test molecules r²SCAN's 2p shifts of Al, Si, P and S were on average 6 to 7% larger than all-electron PySCF's, by up to 0.6 eV, and some metals' were off by as large a share or more. A small shift whose initial- and final-state parts nearly cancel can be off by a larger one. A member with unlike atoms of an element gives the sort that its note names. Unless the quantity names an element, that atom can be of another element from one member to the next, as the one that binds comes first. Outside metals each face has its own zero, its vacuum level, so a change of binding energy between faces includes that of their potentials, and spectra wouldn't show it as it stands. Members can differ in their site and coverage, and their own records have the known errors."], "members": [{"member": "bare Si(100), with buckled dimers (p(2×2))", "note": "2p3/2 of Cl, bonded to Si of the surface; its sort is unchecked against measurements", "r²SCAN": 203.92, "HSE06": 203.85, "PBEsol": 203.86}, {"member": "Si(100)-(2×1), with one F on each dimer atom", "note": "2p3/2 of Cl, bonded to Si of the surface; its sort is unchecked against measurements", "r²SCAN": 205.05, "HSE06": 205.07, "PBEsol": 204.98}], "agreement": {"margin": 0.1, "all methods": {"on_each_member's_sign": {"agree": 2, "disagree": 0}, "on_each_pair's_order": {"agree": 1, "disagree": 0}}, "HSE06 against r²SCAN": {"on_each_member's_sign": {"agree": 2, "disagree": 0}, "on_each_pair's_order": {"agree": 1, "disagree": 0}, "mean_difference": -0.025, "mean_absolute_difference_as_percent_of_the_mean_size": 0.0, "mean_absolute_difference_in_changes_between_members_as_percent_of_their_mean_size": 8.0}, "PBEsol against r²SCAN": {"on_each_member's_sign": {"agree": 2, "disagree": 0}, "on_each_pair's_order": {"agree": 1, "disagree": 0}, "mean_difference": -0.065, "mean_absolute_difference_as_percent_of_the_mean_size": 0.0, "mean_absolute_difference_in_changes_between_members_as_percent_of_their_mean_size": 0.9}}}, {"quantity": "shift from free HfCl4's Cl bonded to Hf, in eV", "methods_and_checks": ["Plane-wave PAW DFT in VASP 6.6.1, as the difference of total energies with and without a core hole, corrected on a surface for the hole's periodic images. Each functional takes the same structure, which r²SCAN+rVV10 in our DFT code relaxed, mostly from a learned potential's proposal. Each element's binding energies are tied to one measured line, so the functionals' agreement on their size shows little, and it's their changes between members that test them. The runs have a frozen core, and on our test molecules r²SCAN's 2p shifts of Al, Si, P and S were on average 6 to 7% larger than all-electron PySCF's, by up to 0.6 eV, and some metals' were off by as large a share or more. A small shift whose initial- and final-state parts nearly cancel can be off by a larger one. A member with unlike atoms of an element gives the sort that its note names. Unless the quantity names an element, that atom can be of another element from one member to the next, as the one that binds comes first. Outside metals each face has its own zero, its vacuum level, so a change of binding energy between faces includes that of their potentials, and spectra wouldn't show it as it stands. Members can differ in their site and coverage, and their own records have the known errors."], "members": [{"member": "bare Si(100), with buckled dimers (p(2×2))", "note": "2p3/2 of Cl, bonded to Si of the surface; counted from free HfCl4's Cl bonded to Hf; its sort is unchecked against measurements", "r²SCAN": -2.21, "HSE06": -2.3, "PBEsol": -2.28}, {"member": "Si(100)-(2×1), with one F on each dimer atom", "note": "2p3/2 of Cl, bonded to Si of the surface; counted from free HfCl4's Cl bonded to Hf; its sort is unchecked against measurements", "r²SCAN": -1.08, "HSE06": -1.08, "PBEsol": -1.16}], "agreement": {"margin": 0.1, "all methods": {"on_each_member's_sign": {"agree": 2, "disagree": 0}, "on_each_pair's_order": {"agree": 1, "disagree": 0}}, "HSE06 against r²SCAN": {"on_each_member's_sign": {"agree": 2, "disagree": 0}, "on_each_pair's_order": {"agree": 1, "disagree": 0}, "mean_difference": -0.045, "mean_absolute_difference_as_percent_of_the_mean_size": 2.7, "mean_absolute_difference_in_changes_between_members_as_percent_of_their_mean_size": 8.0}, "PBEsol against r²SCAN": {"on_each_member's_sign": {"agree": 2, "disagree": 0}, "on_each_pair's_order": {"agree": 1, "disagree": 0}, "mean_difference": -0.075, "mean_absolute_difference_as_percent_of_the_mean_size": 4.6, "mean_absolute_difference_in_changes_between_members_as_percent_of_their_mean_size": 0.9}}}, {"quantity": "shift from the substrate's own line, of a surface atom that the species has changed, in eV", "methods_and_checks": ["Plane-wave PAW DFT in VASP 6.6.1, as the difference of total energies with and without a core hole, corrected on a surface for the hole's periodic images. Each functional takes the same structure, which r²SCAN+rVV10 in our DFT code relaxed, mostly from a learned potential's proposal. Each element's binding energies are tied to one measured line, so the functionals' agreement on their size shows little, and it's their changes between members that test them. The runs have a frozen core, and on our test molecules r²SCAN's 2p shifts of Al, Si, P and S were on average 6 to 7% larger than all-electron PySCF's, by up to 0.6 eV, and some metals' were off by as large a share or more. A small shift whose initial- and final-state parts nearly cancel can be off by a larger one. A member with unlike atoms of an element gives the sort that its note names. Unless the quantity names an element, that atom can be of another element from one member to the next, as the one that binds comes first. Outside metals each face has its own zero, its vacuum level, so a change of binding energy between faces includes that of their potentials, and spectra wouldn't show it as it stands. Members can differ in their site and coverage, and their own records have the known errors."], "members": [{"member": "bare Si(100), with buckled dimers (p(2×2))", "note": "2p3/2 of surface Si bonded to 3 Si, and to Cl of the species; its sort is unchecked against measurements", "r²SCAN": 0.84, "HSE06": 0.85, "PBEsol": 0.75}, {"member": "Si(100)-(2×1), with one F on each dimer atom", "note": "2p3/2 of surface Si bonded to 3 Si, and to Cl of the species; its sort is unchecked against measurements", "r²SCAN": 0.81, "HSE06": 0.81, "PBEsol": 0.72}], "agreement": {"margin": 0.1, "all methods": {"on_each_member's_sign": {"agree": 2, "disagree": 0}, "on_each_pair's_order": {"agree": 0, "disagree": 0, "too_close_to_tell": 1}}, "HSE06 against r²SCAN": {"on_each_member's_sign": {"agree": 2, "disagree": 0}, "on_each_pair's_order": {"agree": 0, "disagree": 0, "too_close_to_tell": 1}, "mean_difference": 0.005, "mean_absolute_difference_as_percent_of_the_mean_size": 0.6, "mean_absolute_difference_in_changes_between_members_as_percent_of_their_mean_size": null}, "PBEsol against r²SCAN": {"on_each_member's_sign": {"agree": 2, "disagree": 0}, "on_each_pair's_order": {"agree": 0, "disagree": 0, "too_close_to_tell": 1}, "mean_difference": -0.09, "mean_absolute_difference_as_percent_of_the_mean_size": 10.9, "mean_absolute_difference_in_changes_between_members_as_percent_of_their_mean_size": null}}}]}